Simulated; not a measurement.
{"formula": "Sr3Mg2Cu2As4", "space_group": "P-3m1", "property": "point defect", "of": {"defect": "Li on Sr's site", "site": ["Sr", "2c", 0, 0, 0.265]}, "method": {"name": "r²SCAN supercell at one k-point, searched from several starting structures in PBEsol, corrected for its size, and set against HSE06's band edges", "program": "VASP 6.6.1, with our DFT code for the band edges and the permittivity, and pydefect 0.10.1 for the correction", "known_error": "Twenty-four acceptors' levels were 0.26 eV from measured ones on average, and mostly too deep; formation energies were 0.5 eV off for Schottky and Frenkel pairs, nearly all in halides, and a like calculation of neutral oxygen vacancies was 0.8 eV off."}, "notes": ["Only the nearest neighbours are listed, so longer bonds may be left out."], "structure": {"cell": {"a": 4.317, "c": 15.979}, "sites": [["Sr", "1a", 0, 0, 0], ["Sr", "2c", 0, 0, 0.265], ["Mg", "2d", "1/3", "2/3", 0.4405], ["Cu", "2d", "1/3", "2/3", 0.867], ["As", "2d", "1/3", "2/3", 0.1325], ["As", "2d", "1/3", "2/3", 0.6113]], "relaxed_in": "r²SCAN", "starting_structure": "a calculated one from the Alexandria database"}, "values": {"host_band_gap_eV": 1.0, "stable_charges": [0, -1], "transition_levels": [{"charges": "0/-1", "above_valence_band_eV": 0.02, "below_conduction_band_eV": 0.98, "kind": "shallow acceptor"}], "formation_energy_with_fermi_level_at_valence_band_top_eV": {"0": 0.67, "-1": 0.68}, "formation_energy_with_fermi_level_in_mid_gap_eV": 0.18, "growth_for_these_energies": {"favours_the_defect": "most", "chemical_potentials_from_elements_at_0_K_eV": {"Li": -1.12, "Sr": -2.62}, "in_equilibrium_with": ["the phases into which the crystal would decompose, in its place", "solid SrCuAs from the Materials Project", "solid SrCu₂As₂ (structure by analogy)", "solid Li₂SrCu₂As₂ (structure by analogy)"]}}, "ground_state": {"method": "r²SCAN", "program": "our DFT code", "energy_above_hull_meV_per_atom": 7, "magnetic_order": "none"}, "notes_on_the_results": {"notes": ["Charges from +1 to −1 were calculated, in a supercell of 77 atoms whose images lie 11.4 Å apart. There, at one mean-value k-point, away from Γ, VASP relaxed ten defect structures with PBEsol, and then, with r²SCAN, the best at each charge that the defect held. A relaxation stops, often at its first step in the second functional, once it is predicted to gain under 4 meV more in the first or 8 meV in the second, and that gain is counted. One that runs out of steps may have up to 50 meV left. The size correction (after Kumagai and Oba) uses a static permittivity of 15.8 to 16.1 by axis. Of two sites it is on the one that is lowest at a charge of −1, by 0.03 eV in PBEsol. Its other charges were started only there, and on another site its levels may differ.", "Aligned by the mean electrostatic potential, HSE06's valence-band top lies 0.31 eV below r²SCAN's, and its conduction-band bottom 0.11 eV above r²SCAN's, whose gap is 0.58 eV with the supercell's settings. Unless it is said below, a deep level stays put while those edges move, so its depth changes by that edge's shift.", "The level (0/−1) is shallow: no deeper state of its hole was found by a search that began in PBEsol, and a hydrogen-like model with a calculated band mass of 0.3 free-electron masses binds it by roughly 0.016 eV.", "At a charge of −1, it has 3 Cu at 3.04 Å, 6 As at 3.11 to 3.34 Å, 3 Mg at 3.85 to 3.87 Å and 1 Sr at 3.97 Å, where Sr had 6 As at 3.18 to 3.27 Å, 3 Cu at 3.27 Å and 3 Mg at 3.75 Å.", "These energies put the crystal 7 meV per atom above its competing phases of other formulas, which is within the functional's error, so it is taken as level with them, which narrows the chemical potentials' range or fixes them.", "With the Fermi level less than 0.32 eV below the conduction-band bottom its energy is below zero, so it would form until it had pushed the Fermi level back.", "The remaining notes are on the crystal's structure and ground state.", "At its size, the gap in r²SCAN is typically 20 to 40% too narrow, by our tests, and can be under half the real one."]}, "run_times": {"this_property": ["Our DFT code, r²SCAN single point (11 atoms, 54 k-points): 9 s on 4 vCPUs (AMD EPYC).", "Our DFT code, HSE06 single point with band energies, 2 runs (11 atoms, 98 k-points, bands at 1 k-point): 71 to 73 s each on 16 vCPUs (AMD EPYC).", "Our DFT code, r²SCAN single point with band energies (11 atoms, 98 k-points, bands at 4 k-points): 9 s on 4 vCPUs (AMD EPYC).", "Our DFT code, r²SCAN DFPT Γ-point phonons, permittivity and Born charges with their ground state (11 atoms, 98 k-points, 242-point k-mesh for the density and further k-points of its own for the field's response): 2.4 min on 16 vCPUs (AMD EPYC).", "pydefect, finite-size charge corrections, 8 runs: 2 to 3 s each on 4 vCPUs (AMD EPYC), summing to 20 s.", "Its runs, timed or not, include those on the perfect crystal, and any on an element, but not those behind its hull of competing phases."]}}